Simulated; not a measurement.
{"formula": "Ag4Cu3F10", "space_group": "I4/mmm", "property": "lattice thermal conductivity", "of": {"temperature_K": 300}, "method": {"name": "harmonic phonons by finite displacements in r²SCAN", "program": "Our DFT code for the forces and phonopy 4.13 for the interpolation, with our own scripts for the force constants and sums", "known_error": "In our tests of r²SCAN, 11 of 136 crystals with a measured structure had an imaginary mode, and in 7 crystals whose lowest mode was at 20i to 73i cm⁻¹, VASP's lay within 9 cm⁻¹ of it."}, "notes": ["The electrons are smeared by 0.15 eV, which weakens any anomaly that comes from the Fermi surface.", "The k-points can move a metal's low modes far: in our tests a denser mesh raised one by half in one metal, and made a large imaginary one real in another.", "The spectrum is that of this magnetic state, and weak moments that the real metal lacks could hide an instability.", "Wavevectors q are in the reciprocal axes of the conventional cell.", "The remaining notes are on the crystal's structure and ground state.", "Without a U, r²SCAN can turn an insulating oxide or halide with moments into a metal.", "r²SCAN can give a metal moments that are too large, or that the real one lacks, and can choose the wrong order."], "caution": "Some of these results are doubtful; see the notes after them.", "values": {"conductivity_W_per_m_K": null}, "structure": {"cell": {"a": 3.969, "c": 27.581}, "sites": [["Ag", "4e", 0, 0, 0.2962], ["Ag", "4e", 0, 0, 0.4297], ["Cu", "2a", 0, 0, 0], ["Cu", "4e", 0, 0, 0.1432], ["F", "4c", 0, 0.5, 0], ["F", "4e", 0, 0, 0.0731], ["F", "4e", 0, 0, 0.2137], ["F", "8g", 0, 0.5, 0.1414]], "relaxed_in": "r²SCAN", "starting_structure": "a calculated one from the Alexandria database"}, "ground_state": {"method": "r²SCAN", "program": "our DFT code", "energy_above_hull_meV_per_atom": 49, "magnetic_order": "ferromagnetic", "kind_of_order_is_decided_in_this_method": false}, "notes_on_the_results": {"notes": ["No conductivity was calculated, since the Boltzmann equation needs every phonon to be real.", "The imaginary modes weren't calculated again with more k-points, although too few can make one where the bands are steep.", "There are imaginary modes at 2 of the 4 wavevectors that were calculated. The lowest calculated mode is 320i cm⁻¹ at q = (1/2, 1/2, 0). It has 100% of its kinetic energy on F, and moves the atoms mostly perpendicular to c. F moves furthest. So in r²SCAN the crystal would distort at 0 K, but that functional can invent such a mode in a magnetic metal. In our test it gave a stable ferromagnet (hcp Co) a mode of about 250i cm⁻¹ in two codes, where PBEsol has a real one at 266 cm⁻¹. But 11% of the modes in its spectrum are imaginary, against 1% in that test.", "The remaining notes are on the crystal's structure and ground state.", "The magnetic order is undecided, since the lowest states are too close to rank with confidence.", "The Cu ions lie on a symmetry axis and, by a rough count from the net moment, may have their d level partly filled, and no run started from a Jahn–Teller distortion that alternates from ion to ion. So r²SCAN could have missed a gap that needs such a distortion, or an order of the orbitals or charges."]}, "run_times": {"this_property": ["Our DFT code, r²SCAN single point (17 atoms, 200 k-points, spin-polarised): 47 s on 4 vCPUs (Intel Xeon).", "Our DFT code, r²SCAN single point, 51 runs (spin-polarised): from 40 s (17 atoms, 200 k-points) to 3.3 min (34 atoms, 100 k-points) on 16 vCPUs, summing to 74 min.", "phonopy, phonon spectrum and thermal properties from given force constants (17 atoms): 2 s on 4 vCPUs (AMD EPYC).", "phonopy, phonon density of states from given force constants (17 atoms): 2 s on 4 vCPUs (AMD EPYC).", "Together these used 20 vCPU-hours."]}}